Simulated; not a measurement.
{"formula": "Zr2Ru5AlSi2", "space_group": "P4/mbm", "property": "orbital make-up of the electronic states", "method": {"name": "r²SCAN, with Löwdin's projections of the states", "program": "our DFT code", "known_error": "In our tests on 61 crystals, our DFT code and VASP agreed within 0.05 eV on a centre and 1 point on a share nine times in ten, but another choice of orbitals often changes a share by 10 to 60% of itself, and typically moves a centre by 0.1 eV, or by 0.3 for an early metal's d and 0.7 for a metal's p."}, "notes": ["Our DFT code projects the states on free atoms' orbitals, made orthogonal by Löwdin's method, and our own script averages over energy, so counts and shares are approximate.", "A shell's centre is the mean energy of the middle 80% of its filled states, over all its element's atoms, and its marks are the means around their 10% and 90% points. Its count includes its share of the bonds, so a formally empty shell has one too.", "Energies are from the Fermi level, and states are counted down to −12 eV, or −17 for Zr 4d, Al 3p and Si 3p. A shell may have gaps between its marks, so its centre is a mean and needn't be a level. Weight in a distant band can pull a mark far out, and the centre too.", "Densities of states are of both spins, and are converged to about 5%, except beside narrow peaks and in dips. Those at the Fermi level are averaged over about 0.1 eV, so beside a steep edge they take in its tail.", "The rest of the states lies in shells that aren't named, such as most elements' outer s, or in no orbital, as between the atoms. Most metals' empty p shells aren't projected on, so their neighbours' counts and shares take in part of that weight."], "values": {"filled_shells": {"Zr 4d": {"electrons_per_atom": 2.8, "centre_eV": -2.57, "lower_mark_eV": -5.6, "upper_mark_eV": -0.6}, "Ru 4d": {"electrons_per_atom": 7.5, "centre_eV": -2.58, "lower_mark_eV": -5.1, "upper_mark_eV": -0.8}, "Al 3p": {"electrons_per_atom": 2.1, "centre_eV": -3.03, "lower_mark_eV": -5.8, "upper_mark_eV": -0.9}, "Si 3p": {"electrons_per_atom": 2.6, "centre_eV": -4.48, "lower_mark_eV": -6.3, "upper_mark_eV": -1.8}}, "states_at_the_fermi_level_per_eV_per_atom": 0.32, "mean_states_per_eV_per_atom_in_ranges_from_the_fermi_level": {"−1.5 to 0 eV": 0.89, "−0.3 to 0 eV": 0.42, "0 to 0.3 eV": 0.32, "0 to 1.5 eV": 0.44}, "shares_at_the_fermi_level_percent": {"Ru 4d": 56, "Zr 4d": 19, "Si 3p": 6, "Al 3p": 3, "the rest": 16}, "states_at_the_fermi_level_per_eV_per_atom_of_its_element": {"Zr 4d": 0.3, "Ru 4d": 0.36, "Al 3p": 0.096, "Si 3p": 0.095}}, "structure": {"cell": {"a": 9.699, "c": 3.183}, "sites": [["Zr", "4g", 0.1739, 0.6739, 0], ["Ru", "2c", 0, 0.5, 0.5], ["Ru", "8j", 0.0666, 0.2072, 0.5], ["Al", "2a", 0, 0, 0], ["Si", "4g", 0.3721, 0.8721, 0]], "relaxed_in": "r²SCAN", "starting_structure": "a calculated one from the Alexandria database"}, "ground_state": {"method": "r²SCAN", "program": "our DFT code", "energy_above_hull_meV_per_atom": 0, "magnetic_order": "none"}, "notes_on_the_results": {"notes": ["Within 1.5 eV of the Fermi level the density of states, per eV and atom and averaged over about 0.1 eV, is highest (1.46) at the lower end of that range. Within 1.5 eV of the Fermi level it is lowest (0.17) at +0.60 eV."]}, "run_times": {"this_property": ["Our DFT code, r²SCAN single point with density of states (20 atoms, 176 k-points, 1,029-point k-mesh for the density of states): 40 s on 16 vCPUs (AMD EPYC)."]}}